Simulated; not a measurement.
{"fragment": "cyclo[SiSiSi]", "formula": "Si3", "face": "Rh(111)", "about": "Part of a survey of atoms and small clusters of C, B, Si and P, some with N or O, which a precursor or co-reactant might leave in the thermal atomic layer deposition of Rh on itself. The slab was cut from the crystal at rev-vdW-DF2's lattice (a = 3.811 Å), and is 6.6 Å thick, with its lowest 50% of atoms held. In rev-vdW-DF2's tests of this slab with Cl, CO and an adatom, a finer k-mesh than the energies' moved an energy of adsorption by up to 0.01 eV (0.6%), a wider cell (where the site was the same) by 0.04 eV (2.1%), and more held layers by 0.06 eV (3.0%), where the percentages are of those energies' mean size. The clean slab has no moment in rev-vdW-DF2, but r²SCAN+rVV10 has a magnetic state that is 3 meV an atom lower, which isn't used.", "method": "Plane-wave PAW DFT. rev-vdW-DF2 made the structures and vibrations, from starts that learned potentials proposed, and r²SCAN+rVV10, optB88-vdW and RPBE are single points on those structures. optB88-vdW is close kin to rev-vdW-DF2, so their agreement shows little, and RPBE has no dispersion, so it binds large fragments too weakly. A star marks what is adsorbed. Each fragment is alone in its cell on a clean face, where a film that grows is crowded and rough. Energies are electronic, with no zero-point energy unless they say so. The slab is Rh64, with its lowest 32 atoms held, in a cell of 1.01 nm² by 22.5 Å, with a dipole correction. Its k-mesh is 2×2 shifted for structures and 3×3 shifted for energies, which are extrapolated from a Gaussian smearing of 0.2 eV. Each energy had a search for lower electronic states. rev-vdW-DF2's also tested for a magnet, and the other methods have spin only where it found one. Free molecules and solids were relaxed in rev-vdW-DF2 too, in cells and meshes of their own, and each method has one cutoff for them and the slab. Atoms count as bonded within 1.22 times the sum of their covalent radii plus 0.1 Å, and hollows of different stacking aren't told apart. Wavenumbers are with the slab held still, so by the reduced mass the stretch of a bond to one of its atoms is too low, by up to about half where that atom is much the lighter.", "search": "The learned potential PET-MAD relaxed 112 starts, which were made by docking it at random sites. It then tried 64 changes to the lowest. Another learned potential relaxed 144 more starts. DFT relaxed 2 of the proposed structures.", "known_errors": ["Against 9 binding energies of H, O and small molecules on Ru, Rh and Ir, derived from measurements, the mean absolute error was 0.33 eV (29% of the mean size) in rev-vdW-DF2, 0.49 (43%) in r²SCAN+rVV10, 0.33 (29%) in optB88-vdW and 0.29 (25%) in RPBE. In rev-vdW-DF2, all of them were too strong. RPBE's error is mostly that of NH₃ and two alkanes, which it binds too weakly or not at all. In rev-vdW-DF2, 7 differences between them of over 0.2 eV (0.61 on average) were 25% off, and 100% had the right sign. So rev-vdW-DF2 missed our pass mark (0.2 eV and 25%, with differences under 50% off and 85% right in sign). Trends between faces are barely tested. No measured case had a halogen, a precursor or a large ligand, or was on Mo or a compound.", "No measured case had B, Si, P, a bare cluster or a C–C scission, and the error in an energy of formation grows with each atom.", "A random 75 early fragments were searched again, about three times as hard and from another seed. In rev-vdW-DF2 that found a state over 0.1 eV lower (3% of a mean formation energy) in 6 of them, by at most 0.8 eV. The larger ones among them had had about 50 to 65 starts on PET-MAD, where later ones have 112."], "first_starts_that_became_something_else_on_PET-MAD": {"3 Si*": 94, "Si2* + Si*": 3}, "formation_energy_eV": {"reaction": "3 SiH4(g) → cyclo[SiSiSi]* + 6 H2(g)", "rev-vdW-DF2": -4.31, "r²SCAN+rVV10": -4.43, "optB88-vdW": -3.91, "RPBE": -3.19, "range": "1.24 eV, 31% of their mean size (0.52 eV without RPBE)", "signs": "agree"}, "formation_energy_per_atom_eV": {"rev-vdW-DF2": -1.44, "r²SCAN+rVV10": -1.48, "optB88-vdW": -1.3, "RPBE": -1.06}, "in_rev-vdW-DF2": {"bonded": "Si to 3 Rh (×3)", "bonds_to_the_slab_Å": {"Si1–Rh(s)": [2.32, 2.37, 2.38], "Si2–Rh(s)": [2.32, 2.38, 2.38], "Si3–Rh(s)": [2.32, 2.37, 2.38]}, "own_bonds_Å": {"Si1–Si2": 2.81, "Si1–Si3": 2.82, "Si2–Si3": 2.81}, "bader_charge_e": 1.98, "bader_charges_e": {"Si1": 0.66, "Si2": 0.66, "Si3": 0.66}, "work_function_eV": {"clean": 5.43, "with_it": 5.2}, "d_band_centre_of_the_bonded_atoms_when_clean_eV": -1.77, "largest_move_of_a_slab_atom_Å": 0.11, "wavenumbers_cm-1": "164 183 185 209 210 225 303 304 313", "poses_and_their_eV_above_it_on_the_structures_mesh": [["Si to 3 Rh (×3)", 0.0], ["Si to 3 Rh (×3)", 0.16]], "structure_Å": "Si1 0.00 0.00 1.82; Si2 2.81 0.01 1.82; Si3 1.41 2.44 1.82; Rh(s) -1.34 -0.76 0.09; Rh(s) 1.40 -0.79 0.08; Rh(s) 0.00 1.63 0.08; Rh(s) 4.15 -0.77 0.09; Rh(s) 2.80 1.62 0.08; Rh(s) 1.40 3.99 0.09"}, "doubts": ["Some of these results are doubtful; see the notes after them."], "notes_on_the_results": {"doubts": ["It has Si and Si 2.82 Å apart, well beyond a single bond, so they're neighbours with at most a weak bond, and parting them may be no more than a hop."]}, "run_times": ["a search for a fragment's poses with the learned potential PET-MAD (67 atoms): 531 s on 16 vCPUs (Intel Xeon).", "relaxations with a learned potential, and not DFT (67 atoms): 13 s on one shared H100.", "rev-vdW-DF2 relaxation of a slab, 3 runs (64 to 67 atoms): 27 to 38 s each on 16 vCPUs (AMD EPYC).", "rev-vdW-DF2 single point on a slab, with a search for lower electronic states, 3 runs (64 to 67 atoms): 21 to 570 s each on 16 vCPUs (AMD EPYC, Intel Xeon).", "r²SCAN+rVV10 single point on a slab, with a search for lower electronic states, 2 runs (64 to 67 atoms): 103 to 219 s each on 16 vCPUs (AMD EPYC, Intel Xeon).", "optB88-vdW single point on a slab, with a search for lower electronic states, 2 runs (64 to 67 atoms): 43 to 58 s each on 16 vCPUs (AMD EPYC, Intel Xeon).", "RPBE single point on a slab, with a search for lower electronic states, 2 runs (64 to 67 atoms): 26 to 53 s each on 16 vCPUs (AMD EPYC, Intel Xeon).", "rev-vdW-DF2 force constants of an adsorbate by finite differences in the DFT code (67 atoms): 200 s on 16 vCPUs (AMD EPYC)."]}